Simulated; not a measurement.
{"formula": "BiAlCrO6", "space_group": "P4_2nm", "property": "lattice thermal conductivity", "of": {"temperature_K": 600}, "method": {"name": "the phonons' Boltzmann equation with three-phonon, four-phonon and isotope scattering but none by spins, and wave-like tunnelling between branches, on forces from r²SCAN", "program": "The DFT code, phono3py 4.13 and FourPhonon 1.3, with our own scripts for the force constants", "known_error": "In our test of r²SCAN near 300 K on 44 crystals that are bonded in three dimensions, it lay typically 13% above single crystals' measured values and 50% above polycrystals', and one in ten was off by a factor of 2. None of those was a metal or a magnet, or held hydrogen."}, "notes": ["The crystal is taken as perfectly ordered, and any mixing of its elements on one kind of site, as in a solid solution, would usually lower the conductivity, and greatly if their masses differ widely.", "The conductivity is a mean over directions, for the perfect lattice as it is at 0 K, whether or not that survives to this temperature.", "The force constants were fitted to the forces in 40 randomly displaced supercells, with Born charges found by perturbation theory with PBEsol+U, on the crystal as relaxed in that, with a U of 2.8 eV on Cr.", "The forces are those of the antiferromagnetic state that was calculated, at 0 K. Heat that the spins carry is left out, and so is their scattering of phonons. That scattering would lower the lattice's part, above all where the spins are disordered. In our test at 300 K, MnF₂, MnO and MnTe, and NiO and Fe₂O₃ with a U, came out at 0.7 to 1.4 times their measured conductivities, but Cr₂O₃ at 3.4 times.", "The strongest bonds set the cubic forces' share, which says little of a loosely held atom.", "The carriers' medians are weighted by the heat that each mode carries, and that of the free path needn't be the product of the other two. These medians follow whichever modes still carry the heat, so more scattering can raise them.", "Branches are counted from the lowest at each wavevector.", "The phonons' mesh has 405 wavevectors, and a listed mode's share of the heat is that of all its equivalent wavevectors together. The modes nearest Γ also stand for the longer waves that the mesh misses, so their shares, and those of the lowest frequencies, depend on the mesh.", "Tunnelling between branches is in the conductivity, and is left out of the shares of the heat and of the medians.", "The heat capacity and the diffusivity too are the vibrations' alone.", "Wavevectors q are in the reciprocal axes of the conventional cell.", "The vibrations are calculated without spin–orbit coupling, which can shift them with such heavy atoms.", "The remaining notes are on the crystal's structure and ground state.", "r²SCAN can choose the wrong magnetic order, or give one to a crystal that really has none."], "caution": "The crystal's structure or ground state is in some doubt; see the notes after the results.", "structure": {"cell": {"a": 4.56, "c": 9.142}, "sites": [["Bi", "2a", 0, 0, 0], ["Al", "2a", 0, 0, 0.3347], ["Cr", "2a", 0, 0, 0.6682], ["O", "4c", 0.1783, 0.1783, 0.4993], ["O", "4c", 0.206, 0.206, 0.1798], ["O", "4c", 0.2043, 0.2043, 0.8205]], "relaxed_in": "r²SCAN", "starting_structure": "a calculated one from the Alexandria database"}, "values": {"conductivity_W_per_m_K": 4.5, "conductivity_by_axis_W_per_m_K": {"a": 4.4, "b": 4.4, "c": 4.6}, "isotopically_pure_conductivity_W_per_m_K": 4.5, "conductivity_in_100_nm_grains_W_per_m_K": 3.5, "conductivity_by_axis_within_one_100_nm_grain_W_per_m_K": {"a": 3.6, "b": 3.6, "c": 3.3}, "frequency_below_which_heat_is_carried_in_100_nm_grains_cm-1": {"50%": 90, "90%": 304}, "percent_of_heat_by_the_lowest_three_branches_in_100_nm_grains": 57, "lattice_thermal_diffusivity_mm2_per_s": 1.2, "isochoric_heat_capacity_MJ_per_m3_K": 3.59, "heat_carriers": {"median_free_path_nm": 17, "median_speed_km_per_s": 3.2, "median_lifetime_ps": 4.7, "percent_of_heat_capacity_that_carries_half_the_heat": 0.66}, "frequency_below_which_heat_is_carried_cm-1": {"50%": 73, "90%": 260}, "percent_of_heat_by_frequency_cm-1": {"0 to 50": 22, "50 to 100": 44, "100 to 150": 17, "150 to 200": 3, "200 to 250": 4, "250 to 300": 3, "300 to 350": 3, "350 to 400": 1, "over 400": 4}, "percent_of_heat_by_branch": {"1": 25, "2": 18, "3": 23, "4": 4, "5": 9, "6": 3, "7 to 54": 17}, "modes_that_carry_the_most_heat": [{"branch": 3, "at": "q = (0, 0, 1/5)", "equivalent_wavevectors": 2, "frequency_cm-1": 57, "speed_km_per_s": 7.5, "lifetime_ps": 31, "percent_of_heat": 8.3}, {"branch": 3, "at": "q = (1/9, 0, 0)", "equivalent_wavevectors": 4, "frequency_cm-1": 51, "speed_km_per_s": 5.9, "lifetime_ps": 14, "percent_of_heat": 5.5}, {"branch": 3, "at": "q = (1/9, 0, 1/5)", "equivalent_wavevectors": 8, "frequency_cm-1": 73, "speed_km_per_s": 5.5, "lifetime_ps": 7.4, "percent_of_heat": 4.0}, {"branch": 1, "at": "q = (1/9, 0, 1/5)", "equivalent_wavevectors": 8, "frequency_cm-1": 40, "speed_km_per_s": 3.5, "lifetime_ps": 18, "percent_of_heat": 3.9}, {"branch": 1, "at": "q = (1/9, 0, 0)", "equivalent_wavevectors": 4, "frequency_cm-1": 29, "speed_km_per_s": 3.5, "lifetime_ps": 26, "percent_of_heat": 3.7}, {"branch": 2, "at": "q = (1/9, 0, 0)", "equivalent_wavevectors": 4, "frequency_cm-1": 44, "speed_km_per_s": 5.0, "lifetime_ps": 9.0, "percent_of_heat": 2.5}, {"branch": 2, "at": "q = (1/9, 0, 1/5)", "equivalent_wavevectors": 8, "frequency_cm-1": 49, "speed_km_per_s": 4.3, "lifetime_ps": 7.2, "percent_of_heat": 2.5}, {"branch": 1, "at": "q = (1/9, 1/9, 0)", "equivalent_wavevectors": 4, "frequency_cm-1": 30, "speed_km_per_s": 2.5, "lifetime_ps": 40, "percent_of_heat": 2.2}], "heat_capacity_weighted_anharmonic_linewidth_percent_of_frequency": 3.4, "cubic_forces_at_classical_thermal_displacements_percent_of_harmonic": 19, "four_phonon_percent_of_heat_carrying_phonons_scattering": 6, "tunnelling_percent_of_conductivity": 16}, "ground_state": {"method": "r²SCAN", "program": "dft", "energy_above_hull_meV_per_atom": 158, "magnetic_order": "antiferromagnetic"}, "notes_on_the_results": {"notes": ["The conductivity would be 5% higher without four-phonon scattering, and unchanged in the relaxation-time approximation.", "Our own correction for the longest sound waves, which phono3py's mesh samples poorly, gives 13% of the conductivity.", "The grains' walls are taken to scatter every phonon. The conductivity in grains includes 0.72 W/(m K) of tunnelling, which was calculated again with the walls' scattering added to the modes' widths. The values by axis within one grain include tunnelling.", "Tunnelling isn't calculated again for the mean values without four-phonon scattering and with one isotope of each element, but is held at 0.72 W/(m K).", "By the fitted force constants, the lowest optical mode at Γ is 82 cm⁻¹, moving the atoms mostly perpendicular to c, with 87% of its kinetic energy on Bi; and the lowest mode of the waves that double the cell, at Z, is 51 cm⁻¹, moving the atoms mostly perpendicular to c, with 71% of its kinetic energy on Bi, 14% on O and 11% on Cr. A mode can be low because its atoms are heavy, so these shares needn't show which atom is held most loosely.", "A separate calculation of its harmonic spectrum, by frozen waves, found no imaginary mode at its own wavevectors.", "The remaining notes are on the crystal's structure and ground state.", "The ground state's band edges weren't searched for again with spin–orbit coupling, so its gap with that may be too wide.", "Without a U, the gap in r²SCAN of a compound with moments on an open d shell can be several times too narrow."]}, "run_times": {"this_property": ["Drawing of randomly displaced supercells: 3 s on 4 vCPUs (AMD EPYC).", "r²SCAN single point, 44 runs (spin-polarised): from 36 s (108 atoms, 2×2×2 k-mesh) to 5.4 min (180 atoms, 2×2×2 k-mesh) on 16 vCPUs, summing to 93 min.", "PBEsol+U single point, 2 runs (36 atoms, 32 k-points, spin-polarised): 35 s each on 4 vCPUs (Intel Xeon).", "PBEsol+U single point, 2 runs (36 atoms, spin-polarised): 16 s (128 k-points) and 19 s (100 k-points) on 16 vCPUs.", "PBEsol+U search for the lowest filling of the orbitals (36 atoms, 9 k-points, spin-polarised, light settings): 2.2 min on 4 vCPUs (Intel Xeon).", "PBEsol+U relaxation (36 atoms, 75 k-points, spin-polarised, 6 steps): 22 s on 16 vCPUs (Intel Xeon).", "PBEsol+U single point with band energies, 3 runs (36 atoms, 100 k-points, spin-polarised): from 24 s (bands at 11 k-points) to 30 s (bands at 14 k-points) on 16 vCPUs (Intel Xeon), summing to 83 s.", "PBEsol+U DFPT permittivity and Born charges with their ground state (36 atoms, 100 k-points, further k-points of its own for the field's response, spin-polarised): 2.0 min on 16 vCPUs (Intel Xeon).", "phono3py and FourPhonon, phonon Boltzmann transport with three-phonon scattering and randomly sampled four-phonon processes, after a fit of force constants to given forces (18 atoms, 405 three-phonon q-points): 3.2 min on 16 vCPUs (Intel Xeon).", "Together these used 27 vCPU-hours."]}}